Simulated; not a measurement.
{"series": "Be in place of Si at the dislocations of Si", "what_changes": "the dislocation", "about": "These values are gathered from the members' own records, and the series may have further members that aren't given here. A pair of members is compared in the methods that have both. The methods disagree on it if two put it in opposite orders, each by more than any stated margin, and it's otherwise too close to tell if one is within that margin. Signs are counted likewise. A percentage is null where the mean size is within the margin. Agreement between methods doesn't show that they're right.", "quantities": [{"quantity": "the binding energy at the best place found, with the Fermi level at mid-gap unless a note says otherwise, in eV (positive for attraction)", "methods_and_checks": ["Plane-wave PAW DFT, on periodic arrays of dislocations 1 to 4 nm apart. r²SCAN relaxed the structures, and the other methods are single points. This kind of calculation missed its small check against measurements. In Si, r²SCAN binds neutral O 44% and neutral B 90% more strongly than measured, and neutral Au 53% more weakly, though measurements average over sites. A weaker check of sites, mostly against images of nitride alloys, passed with 9 of 10: in eight cases in GaN, AlN and diamond (four from one experiment) r²SCAN puts the solute on the observed side of the core, as its size alone would, and in GaN it picks the dislocation that gathers more Al, but not the one that gathers more Mg. Binding energies in other hosts, and the charge levels, are unchecked."], "members": [{"member": "30° Shockley partial", "note": "Its charge is −1 at the core and −2 in the perfect crystal.", "r²SCAN": 0.44, "HSE06": 0.43, "dielectric-dependent r²SCAN hybrid": 0.45}, {"member": "90° Shockley partial (double period)", "note": "Its charge is −1 at the core and −2 in the perfect crystal.", "r²SCAN": 0.48, "HSE06": 0.48, "dielectric-dependent r²SCAN hybrid": 0.49}, {"member": "90° Shockley partial (single period)", "note": "Its charge is 0 at the core and −2 in the perfect crystal. Its record lists doubts.", "r²SCAN": 0.71, "HSE06": 0.79, "dielectric-dependent r²SCAN hybrid": 0.74}, {"member": "Frank partial of interstitial type", "note": "Its charge is 0 at the core and −2 in the perfect crystal.", "r²SCAN": 1.18, "HSE06": 1.3, "dielectric-dependent r²SCAN hybrid": 1.24}, {"member": "Frank partial of vacancy type", "note": "Its charge is 0 at the core and −2 in the perfect crystal.", "r²SCAN": 1.33, "HSE06": 1.44, "dielectric-dependent r²SCAN hybrid": 1.39}, {"member": "perfect 60° dislocation (glide set)", "note": "Its charge is 0 at the core and −2 in the perfect crystal. In r²SCAN the clean cell would itself take up charge at that Fermi level, so the neutral line isn't the true reference there.", "r²SCAN": 0.88, "HSE06": 0.98, "dielectric-dependent r²SCAN hybrid": 0.91}, {"member": "Lomer edge dislocation", "note": "Its charge is −2 at the core and −2 in the perfect crystal. Its record lists doubts.", "r²SCAN": 0.62, "HSE06": 0.64, "dielectric-dependent r²SCAN hybrid": 0.65}, {"member": "perfect screw dislocation (glide set)", "note": "Its charge is −1 at the core and −2 in the perfect crystal.", "r²SCAN": 0.47, "HSE06": 0.47, "dielectric-dependent r²SCAN hybrid": 0.48}], "agreement": {"margin": 0.03, "all methods": {"on_each_member's_sign": {"agree": 8, "disagree": 0}, "on_each_pair's_order": {"agree": 26, "disagree": 0, "too_close_to_tell": 2}}, "HSE06 against r²SCAN": {"on_each_member's_sign": {"agree": 8, "disagree": 0}, "on_each_pair's_order": {"agree": 26, "disagree": 0, "too_close_to_tell": 2}, "mean_difference": 0.0525, "mean_absolute_difference_as_percent_of_the_mean_size": 7.2, "mean_absolute_difference_in_changes_between_members_as_percent_of_their_mean_size": 16.4}, "dielectric-dependent r²SCAN hybrid against r²SCAN": {"on_each_member's_sign": {"agree": 8, "disagree": 0}, "on_each_pair's_order": {"agree": 26, "disagree": 0, "too_close_to_tell": 2}, "mean_difference": 0.03, "mean_absolute_difference_as_percent_of_the_mean_size": 3.9, "mean_absolute_difference_in_changes_between_members_as_percent_of_their_mean_size": 6.0}}}]}